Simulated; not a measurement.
{"formula": "Mg2Cr3O8", "space_group": "P6_3mc", "property": "relaxed structure and formation energy", "method": {"name": "r²SCAN+U (U = 1 eV on Cr)", "program": "dft", "known_error": "On oxides and halides with a U in our tests, it missed measured formation enthalpies by 0.03 eV per atom and volumes by 1% on average. Its competing phases and elements may have used any of our builds. Put on one zero, their energies agreed within 0.13 meV per atom in nine of ten, but about one magnetic run in fifty ended in another state."}, "notes": ["A learned potential took the relaxation's first steps, and DFT finished it. No distortion of lower symmetry was looked for, except any that an order of spins or orbitals brings, so the crystal may be unstable against one.", "The hull is built from a list of measured and predicted phases of these elements, in the same method. Most of those were relaxed by a learned potential and then loosely by DFT, which in a few left the potential's cell as it was.", "The energies of the metals with a U, and of O₂, F₂ and Cl₂, each have a shift that is fitted to measured formation enthalpies.", "A label such as Mg1 counts that element's sites, in the structure's order.", "The formation energy is relative to hcp Mg, Cr's fitted energy and O₂'s fitted energy.", "The relaxed crystal is itself among the listed phases, one from the Materials Project.", "r²SCAN+U can choose the wrong magnetic order, or give one to a crystal that really has none."], "caution": "Some of these results are doubtful; see the notes after them.", "values": {"formation_energy_eV_per_atom": -2.357, "energy_above_hull_meV_per_atom": 72, "band_gap_eV": 0.58, "gap_is_direct": false, "least_direct_gap_eV": 0.64, "density_g_per_cm3": 4.09, "volume_Å3_per_atom": 10.39, "magnetic_order": "ferromagnetic", "kind_of_order_is_decided_in_this_method": true, "net_moment_μB_per_formula_unit": 6.0, "dimensions_of_bonding": 3, "is_polar": true, "nearest_neighbours_Å": {"Cr–O": 1.85, "Mg–O": 1.95}, "neighbours": {"Mg1": "4 O at 1.95 Å [MgO₄ tetrahedron]", "Mg2": "6 O (3 at 2.08 and 3 at 2.09 Å) [MgO₆ octahedron, angles 76 to 97°]", "Cr": "6 O at 1.85 to 2.00 Å [CrO₆ octahedron, angles 82 to 99°]", "O1": "3 Cr at 1.93 Å", "O2": "1 Mg at 1.95 Å and 3 Cr at 2.00 Å", "O3": "2 Cr at 1.85 Å (99° apart) and 1 Mg at 2.09 Å", "O4": "2 Mg at 1.95 and 2.08 Å and 2 Cr at 1.95 Å"}, "shortest_distances_of_other_pairs_Å": {"Cr–Cr": 2.83, "Mg–Cr": 3.09, "Mg–Mg": 3.46}, "lowest_mixture_of_other_formulas": [{"formula": "MgCr2O4", "space_group": "Fd-3m", "share_of_atoms": 0.538, "formation_energy_eV_per_atom": -2.621, "structure_is_from": "the Materials Project"}, {"formula": "MgCrO4", "space_group": "Cmcm", "share_of_atoms": 0.462, "formation_energy_eV_per_atom": -2.205, "structure_is_from": "the Materials Project"}], "energy_above_that_mixture_meV_per_atom": 72}, "structure": {"cell": {"a": 5.783, "c": 9.323}, "sites": [["Mg", "2b", "1/3", "2/3", 0], ["Mg", "2b", "1/3", "2/3", 0.402], ["Cr", "6c", 0.163, 0.837, 0.6787], ["O", "2a", 0, 0, 0.069], ["O", "2b", "1/3", "2/3", 0.7903], ["O", "6c", 0.1631, 0.8369, 0.273], ["O", "6c", 0.4805, 0.5195, 0.5595]], "relaxed_in": "r²SCAN+U (U = 1 eV on Cr)", "before_relaxation": {"source": "a calculated one from the Materials Project", "space_group": "P6_3mc", "cell": {"a": 5.858, "c": 9.496}, "sites": [["Mg", "2b", "1/3", "2/3", 0], ["Mg", "2b", "1/3", "2/3", 0.4022], ["Cr", "6c", 0.1636, 0.8364, 0.6787], ["O", "2a", 0, 0, 0.07], ["O", "2b", "1/3", "2/3", 0.791], ["O", "6c", 0.1635, 0.8365, 0.2737], ["O", "6c", 0.4809, 0.5191, 0.5595]]}}, "notes_on_the_results": {"notes": ["Through its 4 O, Mg1 shares corners with 3 Mg (Mg–O–Mg 119°) and 9 Cr. Through its 6 O, Mg2 shares edges with 3 Cr, and corners with 3 Mg (Mg–O–Mg 119°) and 6 Cr. Through its 6 O, Cr shares edges with 1 Mg and 4 Cr, and corners with 5 Mg.", "Another structure of this formula, one from the Materials Project in space group P-1, lies 16 meV per atom above the crystal.", "Occupations of the d shells' natural orbitals, out of 1 for each spin, with U = 1 eV on Cr: Cr, majority 0.97, 0.96, 0.44, 0.42, 0.36 and minority 0.32, 0.31, 0.18, 0.12 × 2.", "The electrons with a U may settle in several states, and this is the lowest that a search found in this cell.", "The band gap is indirect, from M to a point near k = (0.32, 0.29, 0). Both edges of the gap belong to the majority spin. The least direct gap within one spin lies at a point near k = (0.37, 0.19, 0). Here k is in the reciprocal axes of the conventional cell.", "In our tests on oxides of tetravalent or pentavalent Cr, so narrow a gap in r²SCAN with a U was typically a quarter of HSE06's. So it may be several times too narrow, though the only one that we could set against measurement was too wide."]}, "run_times": {"relaxation_and_ground_state": ["The learned potential PET-OMat, first guess at the structure, which DFT may not use (26 atoms): 12 s on 4 vCPUs (Intel Xeon).", "r²SCAN+U single point, 17 runs: from 11 s (26 atoms, 75 k-points, light settings) to 3.9 min (52 atoms, 54 k-points, spin-polarised, light settings) on 4 vCPUs, summing to 16 min.", "r²SCAN+U single point, 7 runs (spin-polarised): from 18 s (26 atoms, 75 k-points, light settings) to 73 s (52 atoms, 98 k-points) on 16 vCPUs, summing to 4.3 min.", "r²SCAN+U search for the lowest filling of the orbitals, 2 runs (26 atoms, 18 k-points, spin-polarised, light settings): 18 to 33 s each on 4 vCPUs.", "r²SCAN+U relaxation (26 atoms, 75 k-points, spin-polarised, 6 steps): 34 s on 4 vCPUs (AMD EPYC 9R45).", "r²SCAN+U single point with band energies, 3 runs (26 atoms, 196 k-points, spin-polarised): from 85 s (bands at 63 k-points) to 2.3 min (bands at 14 k-points) on 4 vCPUs, summing to 5.2 min.", "Together these used 2.7 vCPU-hours."]}}